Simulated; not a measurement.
{"formula": "Ag2MnSnS4", "space_group": "Pmn2_1", "property": "a calculation that gave no result", "of": {"calculation": "the electrons' response", "settings": {"functional": "hse06"}}, "method": {"name": "the electrons' response in HSE06, for the crystal as relaxed in r²SCAN", "program": "dft"}, "notes": ["The remaining notes are on the crystal's structure and ground state.", "r²SCAN can choose the wrong magnetic order, or give one to a crystal that really has none."], "caution": "The crystal's structure or ground state is in some doubt; see the notes after the results.", "structure": {"cell": {"a": 7.896, "b": 7.143, "c": 6.694}, "sites": [["Ag", "4b", 0.253, 0.1725, 0], ["Mn", "2a", 0, 0.6576, 0.0176], ["Sn", "2a", 0, 0.3362, 0.5139], ["S", "2a", 0, 0.3465, 0.1531], ["S", "2a", 0, 0.6459, 0.6568], ["S", "4b", 0.2495, 0.8321, 0.1222]], "relaxed_in": "r²SCAN", "starting_structure": "a calculated one from the Materials Project"}, "ground_state": {"method": "r²SCAN", "program": "dft", "energy_above_hull_meV_per_atom": 5, "magnetic_order": "antiferromagnetic"}, "notes_on_the_results": {"notes": ["It was stopped before it finished.", "The remaining notes are on the crystal's structure and ground state.", "The crystal lies 5 meV per atom above another structure of this formula, one built by analogy with a form of Ag₂ZnSnS₄, in space group I-4.", "Without a U, the gap in r²SCAN of a compound with moments on an open d shell can be several times too narrow."]}, "run_times": {"this_calculation": ["HSE06 single point (32 atoms, 16 k-points, spin-polarised): 4.8 min on 16 vCPUs (Intel Xeon).", "HSE06 DFPT permittivity and Born charges with their ground state, unfinished (32 atoms, 16 k-points, spin-polarised): 10 h on 32 vCPUs (Intel Xeon).", "Together these used 321 vCPU-hours."]}}